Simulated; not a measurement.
{"formula": "La2PdCuSi2", "space_group": "P-6m2", "property": "optical response and colour of a metal", "method": {"name": "r²SCAN", "program": "dft", "known_error": "In our tests on 21 metals, its reflectance near 633 nm missed the measured one by 4 percentage points in the median, but by 19 to 28 in copper, TiN and AuAl₂, and in an earlier test by 38 in VN."}, "notes": ["The spectrum is that of independent particles, without local fields or spin–orbit coupling. The free electrons' damping isn't calculated, but taken as 0.1 eV. The transitions between bands are smeared by 0.1 eV, and their lifetimes, which would smooth peaks and dips, are left out.", "A reflectance is a flat surface's at normal incidence, and the colour is that of its mirror reflection in daylight. They and ε are means over polarisations. The film is free-standing and has that mean ε, and the sunlight is AM1.5G. The sphere is far smaller than the wavelength, and a value for a range is a mean over photon energy. The dip is the lowest clear local minimum from 390 to 750 nm, and its place is only rough.", "r²SCAN misplaces the f levels of La, so the transitions from or to them are unreliable.", "The lowest plasmon is taken as the first energy at which ε₁ rises through zero with an ε₂ under 2, or under 5 if that zero is sharp. The strongest peak of energy loss can lie far higher. Over 8 eV ε₁ often grazes zero, so the plasmon can be many eV wide, and another zero could have counted. Its energy hasn't been tested against measurement."], "structure": {"cell": {"a": 4.229, "c": 8.555}, "sites": [["La", "2g", 0, 0, 0.2495], ["Pd", "1c", "1/3", "2/3", 0], ["Cu", "1f", "2/3", "1/3", 0.5], ["Si", "1d", "1/3", "2/3", 0.5], ["Si", "1e", "2/3", "1/3", 0]], "relaxed_in": "r²SCAN", "starting_structure": "a calculated one from the Open Quantum Materials Database"}, "values": {"unscreened_plasma_energy_of_free_electrons_eV": 3.05, "least_unscreened_plasma_energy_over_polarisations_eV": 0.76, "polarisation_of_plasmon_and_onset": "across c", "lowest_plasmon_eV": 13.36, "interband_onset_eV": null, "reflectance_percent": {"450 nm": 38, "550 nm": 31, "633 nm": 53, "650 nm": 56}, "permittivity_at_633_nm": {"ε1": -3.9, "ε2": 8.6}, "dip_in_reflectance": {"wavelength_nm": 530, "reflectance_percent": 31}, "interband_ε2": {"0.5 eV": 30, "0.75 eV": 57, "1 eV": 42, "1.25 eV": 25, "1.5 eV": 19, "2 eV": 8.0, "3 eV": 11, "5 eV": 8.1}, "plasmonic_quality_−ε1/ε2_at_633_nm": 0.45, "colour_CIELAB": {"L*": 67, "a*": 17, "b*": 0, "C*": 17}, "sunlight_absorbed_by_an_opaque_piece_percent": 46, "daylight_through_a_10_nm_film_percent": 50, "width_of_hyperbolic_range_eV": 0.0, "absorption_of_a_small_sphere_in_water_um2_per_um3": {"400 to 700 nm": 21, "700 to 1350 nm": 5.8}, "mean_interband_ε2_from_800_to_2500_nm": 36}, "ground_state": {"method": "r²SCAN", "program": "dft", "energy_above_hull_meV_per_atom": 10, "magnetic_order": "none"}, "notes_on_the_results": {"notes": ["The free electrons' plasma energy is 3.05 eV (3.7 across c and 0.8 along c). The plasmon is given for light polarised across c, where the crystal conducts best. That polarisation's ε₁ first rises through zero at 0.55 eV, but with an ε₂ of 50 that is too damped to count as a plasmon. The lowest zero that is sharp, or has little loss, is the plasmon at 13.36 eV.", "Up to 8 eV, the mean ε₂ of the transitions between bands has local peaks of 55 at 0.8 eV and 11 at 3.0 eV. For light polarised across c, the ε₂ of the transitions between bands is already over 1 at 0.3 eV, the lowest energy that is looked at, so no onset is given. A clear window, in which it stays under 1 just above the plasmon, is looked for only where the plasmon lies under 5 eV.", "At 633 nm, depending on the polarisation, it reflects 56% across c and 47% along c, a contrast of 9 points.", "Between 0.5 and 5 eV, a small sphere of it in water absorbs with its most prominent peak at 2.10 eV, where its cross-section for each volume is 30 μm² per μm³ and ε is −2.2 + 6.2i for the polarisation that absorbs most. By 5 eV that cross-section has risen further, to 53. The sphere's plasmon needs ε₁ near −3.5 and a small ε₂.", "From 0.73 eV to 1.56 eV, ε₁ is negative for one polarisation and positive for another, and that is the widest of several such stretches. But to count as hyperbolic it has to be larger in size than ε₂ in both, and no such range is 0.05 eV wide. Within that stretch it comes nearest at 1.01 eV, where ε is −24 + 47i across c and 16 + 32i along c."]}, "run_times": {"this_property": ["r²SCAN single point with independent-particle optics (6 atoms, 500 k-points, 101 bands, k·p interpolation between the k-points): 70 s on 4 vCPUs (AMD EPYC)."]}}